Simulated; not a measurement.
{"formula": "CuWO4", "space_group": "P-1", "property": "refractive index and optical absorption", "method": {"name": "r²SCAN by independent particles, moved to HSE06's gap, without excitons, local fields, phonons or spin–orbit coupling", "program": "dft", "known_error": "We have no test on magnets, and in our tests on 54 other crystals with direct gaps over 1.2 eV, it missed the refractive index measured below the gap by 3% on average."}, "notes": ["The onsets share the error of HSE06's gap. In our tests on nine magnetic oxides of copper, HSE06's gap was always wider than the measured one, by 1.4 eV on average.", "The remaining notes are on the crystal's structure and ground state.", "A crystal with this formula and space group has been made, but this one began from another, predicted structure, and needn't have the same arrangement of atoms.", "r²SCAN can choose the wrong magnetic order, or give one to a crystal that really has none."], "caution": "Some of these results are doubtful; see the notes after them.", "values": {"refractive_index_at_long_wavelengths": 2.14, "electronic_permittivity": 4.59, "refractive_index_at_589_nm": 2.21, "refractive_index_at_589_nm_by_polarisation": {"at 30° from a": 2.02, "at 36° from c": 2.2, "at 23° from b": 2.39}, "birefringence_at_long_wavelengths": 0.303, "birefringence_at_589_nm": 0.363, "abbe_number": 22, "onset_of_direct_absorption_at_1_per_μm_eV": 3.85, "onset_above_band_gap_eV": 0.16, "onset_of_direct_absorption_at_10_per_μm_eV": 3.92, "direct_absorption_at_589_nm_per_μm": 0, "efficiency_of_an_ideal_solar_cell_0.5_μm_thick_by_direct_absorption_percent": 0.2}, "measured": ["Measured: electronic permittivity 4.5 (along c, fit to index dispersion from interference fringes)."], "structure": {"cell": {"a": 5.166, "b": 5.401, "c": 5.785, "alpha": 113.82, "beta": 91.98, "gamma": 97.29}, "sites": [["Cu", "2i", 0.2365, 0.0452, 0.1507], ["W", "2i", 0.2403, 0.4574, 0.8057], ["O", "2i", 0.086, 0.7248, 0.2054], ["O", "2i", 0.1637, 0.774, 0.7983], ["O", "2i", 0.3282, 0.2667, 0.5035], ["O", "2i", 0.3986, 0.3105, 0.0307]], "relaxed_in": "r²SCAN", "starting_structure": "a calculated one from the Open Quantum Materials Database"}, "ground_state": {"method": "r²SCAN", "program": "dft", "energy_above_hull_meV_per_atom": 46, "magnetic_order": "antiferromagnetic"}, "notes_on_the_results": {"notes": ["Every transition is moved up by 2.26 eV, which makes the least direct gap 3.84 eV, as in HSE06. The band gap in HSE06 is 3.69 eV, and without phonons nothing is absorbed between the two.", "The transition across r²SCAN's least direct gap is forbidden or nearly so: its Kane energy 2|p|²/m is under 0.01 eV. No transition at that point up to 3.0 eV higher has a mean Kane energy of 1 eV. But absorption is strong just above that gap, so the transition across the least direct gap doesn't describe the edge.", "The polarisations' onsets lie close together: their spread, from where one reaches 1 per μm to where all do, is 0.06 eV.", "Up to 11 eV, the mean ε₂, smoothed, has peaks of 3.9 at 4.1 eV and 5.5 at 7.8 eV.", "The shift exceeds the gap that it corrects, so the strength of the absorption near the edge is uncertain. Where that absorption is strong, the index is uncertain too, even at long wavelengths. In a magnet one shift for all transitions is crude, and those within an ion's own shell, which colour many such crystals, are missing. If p, d or f levels of W form a band edge, spin–orbit coupling mixes them, which can brighten a weak or forbidden transition, though not one that parity forbids.", "The remaining notes are on the crystal's structure and ground state.", "Another structure of this formula, a measured one (COD 2101692) in space group P-1 too but with its atoms arranged differently, lies 41 meV per atom below the crystal.", "Without a U, the gap in r²SCAN of a compound with moments on an open d shell can be several times too narrow."]}, "run_times": {"this_property": ["HSE06 single point with band energies (24 atoms, 32 k-points, bands at 5 k-points, spin-polarised): 68 s on 16 vCPUs (AMD EPYC).", "r²SCAN single point with independent-particle optics, 2 runs (24 atoms, 144 k-points, spin-polarised): 65 s (1 k-point for the optics, 54 empty bands) and 22 min (86 empty bands) on 16 vCPUs (AMD EPYC).", "Together these used 6.5 vCPU-hours."]}}